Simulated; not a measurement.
{"formula": "ZrIrPt2", "space_group": "P4/mmm", "property": "Bader charges", "method": {"name": "r²SCAN, with Bader's analysis of the density", "program": "our DFT code", "known_error": "In our tests on over 100 crystals, our DFT code's and VASP's mean charges of an element differed by 0.01 e in the median, and by about 0.3 e at most, in perchlorates, where our DFT code's match a calculation with all the electrons."}, "notes": ["A Bader charge is not an oxidation state: in a salt it's usually smaller, and in an alloy it also counts how the atoms share the space.", "Our own script averages the atoms' charges, and gives any maximum of the density on a bond between two like atoms of a non-metal or metalloid to those atoms.", "Electrons between the atoms, as in an electride, count as an atom's unless the density has a maximum there.", "The values leave out spin–orbit coupling."], "structure": {"cell": {"a": 3.966, "c": 4.054}, "sites": [["Zr", "1a", 0, 0, 0], ["Ir", "1c", 0.5, 0.5, 0], ["Pt", "2e", 0, 0.5, 0.5]], "relaxed_in": "r²SCAN", "starting_structure": "a calculated one from the Alexandria database"}, "values": {"mean_charges_e": {"Zr": 1.92, "Ir": -0.6, "Pt": -0.66}, "mean_basin_volumes_Å3": {"Zr": 11.2, "Ir": 17.6, "Pt": 17.5}}, "ground_state": {"method": "r²SCAN", "program": "our DFT code", "energy_above_hull_meV_per_atom": 29, "magnetic_order": "none"}, "run_times": {"this_property": ["Our DFT code, r²SCAN single point with Bader charges (4 atoms, 3,168 k-points): 19 s on 4 vCPUs (AMD EPYC)."]}}